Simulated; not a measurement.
{"formula": "Cs4CdP2", "space_group": "R-3m", "property": "spin–orbit splittings at the band edges", "method": {"name": "r²SCAN with spin–orbit coupling", "program": "dft", "known_error": "In our tests on 11 semiconductors with no atom heavier than tellurium, r²SCAN's split-off energies were typically 5% under the measured ones (in Carrier and Wei, arXiv:cond-mat/0403409), while its gaps are usually too narrow, and its spin splittings have had only one test against measurement (Sakano et al., arXiv:1205.3005)."}, "notes": ["The bands, and so the gap, were made self-consistent with spin–orbit coupling, with no atom moved.", "The crystal has an inversion, which with time reversal keeps every level twofold, so no band's spins are split.", "Coordinates of k are in the reciprocal axes of the conventional cell."], "caution": "The crystal's structure or ground state is in some doubt; see the notes after the results.", "structure": {"cell": {"a": 6.172, "c": 28.113}, "sites": [["Cs", "6c", 0, 0, 0.2088], ["Cs", "6c", 0, 0, 0.384], ["Cd", "3a", 0, 0, 0], ["P", "6c", 0, 0, 0.085]], "relaxed_in": "r²SCAN+rVV10", "starting_structure": "a calculated one, made by putting other elements into a structure from the Materials Project or the Crystallography Open Database and relaxing it with the learned potential PET-OMat"}, "values": {"r²SCAN_gap_without_the_coupling_eV": 1.06, "r²SCAN_gap_with_the_coupling_eV": 1.06, "valence_top_at": "zone-boundary point k = (0.5, 0, 0.5)", "conduction_bottom_at": "Γ", "valence_spin_splitting_meV": 0, "valence_spin_splitting_coefficient_α_eV_Å": 0, "conduction_spin_splitting_meV": 0, "conduction_spin_splitting_coefficient_α_eV_Å": 0}, "ground_state": {"method": "r²SCAN+rVV10", "program": "dft", "energy_above_hull_meV_per_atom": 0, "magnetic_order": "none"}, "notes_on_the_results": {"notes": ["Without the coupling, neither edge is a threefold level that lies clear of the other bands, so no split-off energy is given.", "The remaining notes are on the crystal's structure and ground state.", "At its size, the gap in r²SCAN+rVV10 is typically 20 to 40% too narrow, by our tests, and can be under half the real one."]}, "run_times": {"this_property": ["r²SCAN single point, 2 runs (7 atoms): 7 s (32 k-points) and 15 s (196 k-points) on 4 vCPUs (Intel Xeon).", "r²SCAN single point with band energies, 2 runs (7 atoms, 32 k-points): 9 s (bands at 19 k-points) and 15 s (bands at 40 k-points) on 4 vCPUs (Intel Xeon).", "r²SCAN+SOC single point with band energies (7 atoms, 32 k-points, with a search for the band edges over many further k-points): 8 s on 16 vCPUs (Intel Xeon).", "Together these used 5.2 vCPU-minutes."]}}